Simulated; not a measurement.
{"formula": "K2Mg(SeO3)2", "space_group": "R-3m", "property": "electric field gradients and quadrupole couplings", "method": {"name": "r²SCAN", "program": "dft", "known_error": "In our tests on 74 crystals, 83 quadrupole couplings of various elements lay typically 10% from the measured ones, and within 25% four times in five, though small ones can be far off."}, "notes": ["The gradients are for atoms at rest. Vzz is the tensor's principal value of largest size. A coupling is the size of eQVzz/h, for the isotope's tabulated quadrupole moment Q (Stone, IAEA, INDC(NDS)-0833, 2021).", "The remaining notes are on the crystal's structure and ground state.", "The gap in r²SCAN is typically 20 to 30% too narrow, by our tests."], "structure": {"cell": {"a": 5.533, "c": 18.479}, "sites": [["K", "6c", 0, 0, 0.194], ["Mg", "3a", 0, 0, 0], ["Se", "6c", 0, 0, 0.3682], ["O", "18h", 0.1612, 0.8388, 0.5936]], "relaxed_in": "r²SCAN", "starting_structure": "a calculated one, made by putting other elements into a structure from the Materials Project or the Crystallography Open Database and relaxing it with the learned potential PET-OMat"}, "values": {"sites": {"K": {"Vzz_1e21_V_per_m2": -1.39, "asymmetry": 0.0, "isotope": "39K", "quadrupole_coupling_size_MHz": 2.03, "highest_NQR_line_MHz": 1.01}, "Mg": {"Vzz_1e21_V_per_m2": -0.3, "asymmetry": 0.0, "Vzz_axis": "along c", "isotope": "25Mg", "quadrupole_coupling_size_MHz": 1.44, "highest_NQR_line_MHz": 0.433}, "Se": {"Vzz_1e21_V_per_m2": -34.6, "asymmetry": 0.0}, "O": {"Vzz_1e21_V_per_m2": 13.6, "asymmetry": 0.01, "isotope": "17O", "quadrupole_coupling_size_MHz": 8.41, "highest_NQR_line_MHz": 2.52}}}, "ground_state": {"method": "r²SCAN", "program": "dft", "energy_above_hull_meV_per_atom": 0, "magnetic_order": "none"}, "run_times": {"this_property": ["r²SCAN single point with electric field gradients (11 atoms, 245 k-points): 12 s on 4 vCPUs (Intel Xeon)."]}}